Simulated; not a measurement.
{"material": "Hf0.5Zr0.5O2 with W on 12.5% of the cation sites and compensating vacancies on 6.25% of the cation sites, stress-free", "series": ["Hf0.5Zr0.5O2 with 2n W on cation sites and n cation vacancies, in a cell of 32 formula units, stress-free: the number n changes", "Fluorite oxides with 4 W on cation sites and 2 cation vacancies, in a cell of 32 formula units, stress-free: the host changes"], "method": "Plane-wave PAW DFT in our DFT code, with static nuclei, in a neutral periodic cell of 32 formula units, Zr14Hf12W4O64. Structures were searched with the learned potential PET-MAD, which also proposed the steps, and relaxed on r²SCAN+rVV10's forces at the k-point (¼, ¼, ¼). Values in r²SCAN, PBEsol and LDA are each relaxed again in that functional, on its own lattice, and HSE06's are single points on the r²SCAN+rVV10 structures. Energies, gaps and charges are taken on four k-points that include Γ, after a search for lower electronic states, which also tries spin in the main method, and in the others if the gap is narrow. A gap is between the last filled and the first empty level there, a defect's included. The smooth cutoff is centred at 570 eV, or 510 eV in HSE06. The cell's edges are free and its angles held, but for the monoclinic phase's own. The polar phase's long axis is a, its polar and spacer layers alternate along b, and its polar axis is c. Space groups are those of the pure oxides. Each phase was tested for a plateau by relaxing its atoms further, towards 0.001 eV/Å, and then its cell if they moved, and any fall of over 0.5 meV per formula unit was kept. The cations are in one fixed quasi-random arrangement. Coordinations are Hoppe's effective ones, with their weighted bond lengths. PET-MAD tried each compensating vacancy or guest anion on each site in turn, separately in each stress-free phase. The search for the tetragonal phase leans against forms in which Hf and Zr lose their eighth bond, and of two searches for a sevenfold phase, one that keeps it whole is preferred to one that half collapses. Two cells' levels are lined up by the mean electrostatic potential at their O atoms. There is no vibrational, surface or interface energy.", "known_errors": ["The checks against measurements give mean differences, for r²SCAN+rVV10 unless another method is named. Our marks were set beforehand. A value's is in brackets, and changes between compositions or stresses have to be within 50% of their size, with 80% going the right way.", "The polar phase's lattice constants, against measured ones of HfO2 with Ce, Y or Zr and of ZrO2: 0.6% off on 16 values (mark 1%). This met our marks.", "The HSE06 gap, against a film of Hf0.5Zr0.5O2: 6% too high on 1 value (mark 10%). This met our marks.", "The tetragonal phase's energy over the monoclinic's at 0 K, against the heats of that change in hot HfO2 and ZrO2: 28% too high on 2 values (mark 30%); the change is 98% off. This missed our marks.", "Whether the dopants with which one lab found a high remanent polarisation (Y, La, Sr, Ba, Nd, Sm and Er) favour polar over monoclinic HfO2, at 6.25%, more than those with a low one (Al, Ga, In, Mg, Co and Ni): 42 of 42 pairs go the right way. This met our marks. The order within either group wasn't tested.", "Which way HfO2's phases move with more Y, Sr, Ba, Mg or Ce, against experiment: 5 of 6 go the right way. This met our marks. The wrong one is Mg's.", "Other dopants weren't checked, nor the effects of vacancies or strain.", "VASP's r²SCAN+rVV10 differs by 6% on 23 energies (of 36 meV per formula unit on average).", "In undoped crystals, on 33 energies (of 47 meV per formula unit on average), the differences from the RPA are 6% for r²SCAN+rVV10, 33% for r²SCAN, 13% for PBEsol, 35% for LDA and 50% for HSE06.", "A doped cell's stress-free phases are searched twice, the second time harder. So a lower form may remain.", "Another quasi-random arrangement of the dopants changed 84 energies between phases by 24% on average, and 28 meV per formula unit at most."], "doubts": ["Some of these results are doubtful; see the notes after them."], "energy_over_the_polar_phase_meV_per_formula_unit": {"monoclinic (P2₁/c)": {"r²SCAN+rVV10": -55.1, "r²SCAN": -56.8, "PBEsol": -71.0, "LDA": -77.3, "HSE06": -61.2, "methods_agree_on_the_sign": "yes"}, "antipolar orthorhombic (Pbca)": {"r²SCAN+rVV10": 4.2, "r²SCAN": 24.5, "PBEsol": 3.8, "LDA": -19.3, "HSE06": 38.2, "methods_agree_on_the_sign": "no"}, "tetragonal (P4₂/nmc)": {"r²SCAN+rVV10": -3.3, "r²SCAN": 9.5, "PBEsol": -4.6, "LDA": -25.7, "HSE06": 12.4, "methods_agree_on_the_sign": "no"}, "non-polar orthorhombic (Pbcn)": {"r²SCAN+rVV10": -8.3, "r²SCAN": -11.0, "PBEsol": -7.3, "HSE06": -11.2, "methods_agree_on_the_sign": "yes among these, but there is no value in LDA"}}, "lowest_of_these": {"r²SCAN+rVV10": "monoclinic", "r²SCAN": "monoclinic", "PBEsol": "monoclinic", "LDA": "monoclinic", "HSE06": "monoclinic"}, "r²SCAN+rVV10_over_the_polar_phase_in_two_other_quasi_random_arrangements_searched_once_meV_per_formula_unit": [{"monoclinic": -14.0, "antipolar": 9.7, "tetragonal": -15.5, "Pbcn": 37.2}, {"monoclinic": -8.3, "antipolar": 16.8, "tetragonal": 16.8, "Pbcn": 33.9}], "changes": {"from": "Hf0.5Zr0.5O2, stress-free", "the monoclinic (P2₁/c) phase's energy over the polar phase's, in meV per formula unit": {"r²SCAN+rVV10": -16.2, "r²SCAN": -1.1, "PBEsol": -14.6, "LDA": -33.1, "HSE06": 4.4, "methods_agree_on_the_sign": "no"}, "the antipolar orthorhombic (Pbca) phase's energy over the polar phase's, in meV per formula unit": {"r²SCAN+rVV10": 21.0, "r²SCAN": 37.5, "PBEsol": 17.8, "LDA": -3.4, "HSE06": 48.7, "methods_agree_on_the_sign": "no"}, "the tetragonal (P4₂/nmc) phase's energy over the polar phase's, in meV per formula unit": {"r²SCAN+rVV10": -57.2, "r²SCAN": -46.9, "PBEsol": -55.1, "LDA": -64.9, "HSE06": -41.8, "methods_agree_on_the_sign": "yes"}, "the non-polar orthorhombic (Pbcn) phase's energy over the polar phase's, in meV per formula unit": {"r²SCAN+rVV10": -96.6, "r²SCAN": -57.5, "PBEsol": -92.8, "HSE06": -30.7, "methods_agree_on_the_sign": "yes among these, but there is no value in LDA"}, "the polar phase's gap, in eV": {"r²SCAN+rVV10": -1.73, "r²SCAN": -1.67, "PBEsol": -1.52, "LDA": -1.65, "HSE06": -1.83, "methods_agree_on_the_sign": "yes"}, "the polar phase's last filled and first empty levels, in eV": {"HSE06": [0.3, -1.52]}}, "phases": {"polar orthorhombic (Pca2₁)": {"search": "PET-MAD relaxed 147 starts, of which 132 kept this phase, and r²SCAN+rVV10 refined 9.", "r²SCAN+rVV10": {"a_b_c_A": [5.409, 4.986, 5.093], "volume_per_cation_site_A3": 34.34, "by_element": {"W": {"coordination": 5.5, "bond_A": 1.898, "bader_charge_e": 3.15}, "Hf": {"coordination": 6.2, "bond_A": 2.109, "bader_charge_e": 2.73}, "Zr": {"coordination": 6.1, "bond_A": 2.117, "bader_charge_e": 2.69}, "O": {"coordination": 2.8, "bond_A": 2.064, "bader_charge_e": -1.3}}, "mean_anion_shifts_from_fluorite_A": {"tetragonal_along_a": 0.436, "polar_along_c": 0.177, "antipolar_along_c": 0.312}, "rms_shift_from_the_pure_phase_A": 0.33}, "r²SCAN": {"a_b_c_A": [5.444, 4.995, 5.113]}, "PBEsol": {"a_b_c_A": [5.402, 4.982, 5.09]}, "LDA": {"a_b_c_A": [5.316, 4.948, 5.04]}, "gap_eV": {"r²SCAN+rVV10": 2.85, "r²SCAN": 2.91, "PBEsol": 2.51, "LDA": 2.4, "HSE06": 3.89}, "lowest_sites_found": [{"what": "cation vacancy", "bonded_sites": ["O", "O", "O", "O", "O", "O", "O"], "nearest_dopant_A": 3.6, "nearest_vacancy_A": 7.4}, {"what": "cation vacancy", "bonded_sites": ["O", "O", "O", "O", "O", "O", "O"], "nearest_dopant_A": 3.7, "nearest_vacancy_A": 7.4}]}, "monoclinic (P2₁/c)": {"search": "PET-MAD relaxed 147 starts, of which 147 kept this phase, and r²SCAN+rVV10 refined 6.", "r²SCAN+rVV10": {"a_b_c_A": [5.296, 5.103, 5.165], "angles_deg": [90.0, 90.0, 99.6], "volume_per_cation_site_A3": 34.4, "by_element": {"W": {"coordination": 4.9, "bond_A": 1.898, "bader_charge_e": 3.09}, "Hf": {"coordination": 6.6, "bond_A": 2.12, "bader_charge_e": 2.72}, "Zr": {"coordination": 6.6, "bond_A": 2.129, "bader_charge_e": 2.69}, "O": {"coordination": 3.0, "bond_A": 2.086, "bader_charge_e": -1.29}}}, "r²SCAN": {"a_b_c_A": [5.333, 5.125, 5.167], "angles_deg": [90.0, 90.0, 99.8]}, "PBEsol": {"a_b_c_A": [5.293, 5.105, 5.159], "angles_deg": [90.0, 90.0, 100.0]}, "LDA": {"a_b_c_A": [5.209, 5.051, 5.136], "angles_deg": [90.0, 90.0, 99.9]}, "gap_eV": {"r²SCAN+rVV10": 3.1, "r²SCAN": 3.15, "PBEsol": 2.74, "LDA": 2.66, "HSE06": 4.16}, "last_filled_and_first_empty_levels'_shifts_from_the_polar_phase_eV": {"HSE06": [-0.11, 0.15]}, "lowest_sites_found": [{"what": "cation vacancy", "bonded_sites": ["O", "O", "O", "O", "O", "O", "O"], "nearest_dopant_A": 3.3, "nearest_vacancy_A": 8.5}, {"what": "cation vacancy", "bonded_sites": ["O", "O", "O", "O", "O", "O", "O"], "nearest_dopant_A": 3.3, "nearest_vacancy_A": 8.5}]}, "antipolar orthorhombic (Pbca)": {"search": "PET-MAD relaxed 147 starts, of which 147 kept this phase, and r²SCAN+rVV10 refined 18.", "r²SCAN+rVV10": {"a_b_c_A": [5.231, 4.984, 5.045], "volume_per_cation_site_A3": 32.89, "by_element": {"W": {"coordination": 5.9, "bond_A": 1.951, "bader_charge_e": 3.11}, "Hf": {"coordination": 6.6, "bond_A": 2.124, "bader_charge_e": 2.72}, "Zr": {"coordination": 6.6, "bond_A": 2.138, "bader_charge_e": 2.68}, "O": {"coordination": 3.1, "bond_A": 2.092, "bader_charge_e": -1.29}}}, "r²SCAN": {"a_b_c_A": [5.242, 5.001, 5.064]}, "PBEsol": {"a_b_c_A": [5.225, 4.983, 5.041]}, "LDA": {"a_b_c_A": [5.186, 4.941, 4.994]}, "gap_eV": {"r²SCAN+rVV10": 2.67, "r²SCAN": 2.7, "PBEsol": 2.33, "LDA": 2.28, "HSE06": 3.7}, "last_filled_and_first_empty_levels'_shifts_from_the_polar_phase_eV": {"HSE06": [0.0, -0.19]}, "lowest_sites_found": [{"what": "cation vacancy", "bonded_sites": ["O", "O", "O", "O", "O", "O", "O"], "nearest_dopant_A": 3.7, "nearest_vacancy_A": 7.3}, {"what": "cation vacancy", "bonded_sites": ["O", "O", "O", "O", "O", "O", "O"], "nearest_dopant_A": 3.5, "nearest_vacancy_A": 7.3}]}, "tetragonal (P4₂/nmc)": {"search": "PET-MAD relaxed 155 starts, of which 120 kept this phase, and r²SCAN+rVV10 refined 18.", "r²SCAN+rVV10": {"a_b_c_A": [5.144, 5.071, 5.12], "volume_per_cation_site_A3": 33.38, "by_element": {"W": {"coordination": 5.0, "bond_A": 1.876, "bader_charge_e": 3.11}, "Hf": {"coordination": 6.8, "bond_A": 2.141, "bader_charge_e": 2.74}, "Zr": {"coordination": 6.7, "bond_A": 2.145, "bader_charge_e": 2.69}, "O": {"coordination": 2.9, "bond_A": 2.084, "bader_charge_e": -1.3}}, "rms_shift_from_the_pure_phase_A": 0.37, "share_of_Hf_and_Zr_with_eight_bonds_of_those_that_vacancies_allow": 0.54}, "r²SCAN": {"a_b_c_A": [5.156, 5.087, 5.142]}, "PBEsol": {"a_b_c_A": [5.145, 5.057, 5.109]}, "LDA": {"a_b_c_A": [5.099, 5.012, 5.062]}, "gap_eV": {"r²SCAN+rVV10": 2.98, "r²SCAN": 3.09, "PBEsol": 2.48, "LDA": 2.4, "HSE06": 4.02}, "last_filled_and_first_empty_levels'_shifts_from_the_polar_phase_eV": {"HSE06": [-0.11, 0.01]}, "lowest_sites_found": [{"what": "cation vacancy", "bonded_sites": ["O", "O", "O", "O", "O", "O", "O", "O"], "nearest_dopant_A": 3.6, "nearest_vacancy_A": 6.2}, {"what": "cation vacancy", "bonded_sites": ["O", "O", "O", "O", "O", "O", "O", "O"], "nearest_dopant_A": 3.6, "nearest_vacancy_A": 6.2}]}, "non-polar orthorhombic (Pbcn)": {"search": "PET-MAD relaxed 151 starts, of which 117 kept this phase, and r²SCAN+rVV10 refined 8.", "r²SCAN+rVV10": {"a_b_c_A": [5.414, 4.98, 5.114], "volume_per_cation_site_A3": 34.47, "by_element": {"W": {"coordination": 5.4, "bond_A": 1.892, "bader_charge_e": 3.16}, "Hf": {"coordination": 6.0, "bond_A": 2.095, "bader_charge_e": 2.73}, "Zr": {"coordination": 6.1, "bond_A": 2.125, "bader_charge_e": 2.69}, "O": {"coordination": 2.7, "bond_A": 2.063, "bader_charge_e": -1.3}}}, "r²SCAN": {"a_b_c_A": [5.492, 4.975, 5.141]}, "PBEsol": {"a_b_c_A": [5.41, 4.976, 5.112]}, "gap_eV": {"r²SCAN+rVV10": 3.06, "r²SCAN": 3.07, "PBEsol": 2.71, "HSE06": 4.11}, "last_filled_and_first_empty_levels'_shifts_from_the_polar_phase_eV": {"HSE06": [-0.16, 0.05]}, "lowest_sites_found": [{"what": "cation vacancy", "bonded_sites": ["O", "O", "O", "O", "O", "O"], "nearest_dopant_A": 3.3, "nearest_vacancy_A": 5.9}, {"what": "cation vacancy", "bonded_sites": ["O", "O", "O", "O", "O", "O"], "nearest_dopant_A": 3.6, "nearest_vacancy_A": 5.9}]}}, "r²SCAN+rVV10_structure_of_the_polar_phase": {"cell_A": [[10.817, 0.0, 0.0], [0.0, 9.972, 0.0], [0.0, 0.0, 10.187]], "fractional_positions": {"W": "0.0339 0.9998 0.0154; 0.2039 0.5107 0.2604; 0.5435 0.4870 0.5000; 0.4625 0.7457 0.7375", "Hf": "0.0274 0.0064 0.5010; 0.9609 0.2406 0.7567; 0.0034 0.5083 0.4948; 0.2690 0.2366 0.4964; 0.2588 0.7397 0.4824; 0.4709 0.2397 0.7497; 0.5348 0.5036 0.9950; 0.4794 0.7376 0.2361; 0.7163 0.0052 0.7655; 0.7558 0.2665 0.0170; 0.7745 0.2195 0.4964; 0.7793 0.7543 0.0244", "Zr": "0.9929 0.2338 0.2517; 0.0060 0.5189 0.0027; 0.9799 0.7524 0.7390; 0.2553 0.0181 0.2454; 0.2340 0.0103 0.7465; 0.2804 0.2634 0.0154; 0.2101 0.4913 0.7497; 0.2646 0.7375 0.9885; 0.5110 0.0002 0.0205; 0.5187 0.0143 0.4784; 0.7376 0.0066 0.2476; 0.7383 0.5051 0.2451; 0.7453 0.5139 0.7414; 0.7845 0.7500 0.4992", "O": "0.1464 0.1550 0.1213; 0.1272 0.1430 0.3708; 0.1434 0.1423 0.6202; 0.0722 0.1210 0.8755; 0.0604 0.4146 0.1858; 0.1772 0.4015 0.4153; 0.0544 0.3983 0.6727; 0.1665 0.4029 0.9257; 0.1606 0.6217 0.1162; 0.1068 0.6306 0.3720; 0.1429 0.6350 0.6164; 0.0966 0.6532 0.8757; 0.0906 0.9165 0.1590; 0.1847 0.9068 0.4189; 0.0746 0.9147 0.6846; 0.1850 0.9165 0.9291; 0.3829 0.1150 0.1135; 0.3696 0.1128 0.3780; 0.3901 0.1041 0.6210; 0.3247 0.1447 0.8598; 0.3085 0.3932 0.1801; 0.4232 0.3795 0.4484; 0.3125 0.3472 0.6684; 0.4261 0.3631 0.9157; 0.4103 0.6302 0.0772; 0.3311 0.6221 0.3263; 0.4231 0.6281 0.5878; 0.3346 0.6291 0.8298; 0.3345 0.8558 0.1478; 0.4251 0.8441 0.4063; 0.3138 0.8378 0.6607; 0.4217 0.8547 0.8866; 0.6616 0.1131 0.0956; 0.6366 0.1356 0.3757; 0.6352 0.1303 0.6229; 0.5661 0.1116 0.8618; 0.6143 0.3909 0.1295; 0.6765 0.3919 0.4305; 0.5638 0.4049 0.6641; 0.6773 0.4039 0.8942; 0.6406 0.6502 0.1157; 0.5800 0.6049 0.3549; 0.6628 0.6163 0.5919; 0.5757 0.6393 0.8301; 0.5728 0.9031 0.1849; 0.6788 0.8922 0.4204; 0.5578 0.8750 0.6640; 0.6737 0.8905 0.9292; 0.9127 0.1059 0.1003; 0.8830 0.0875 0.3671; 0.8905 0.1033 0.6207; 0.8137 0.1420 0.8607; 0.8271 0.3244 0.1950; 0.9345 0.3297 0.4286; 0.8116 0.3442 0.6624; 0.9204 0.3565 0.9265; 0.8693 0.5837 0.1196; 0.8483 0.5892 0.3896; 0.8977 0.6032 0.6327; 0.8541 0.6304 0.8756; 0.8278 0.8494 0.1822; 0.9513 0.8275 0.4897; 0.8067 0.8408 0.6946; 0.9375 0.8751 0.9342"}}, "notes_on_the_results": {"doubts": ["The cell that is listed as the polar phase is strongly distorted, and lies 25% of the way to the monoclinic phase. The other energies count from it.", "The cell that is listed as tetragonal is so only on average. It has distorted with the cell's own period, and only 54% of the Hf and Zr that could have eight bonds keep them. An undistorted tetragonal phase would lie higher.", "In LDA, the Pbcn phase distorted past our own limits for counting it as that phase. It ended 0.38 Å rms from the pure Pbcn phase, with 6 atoms over 0.7 Å from its sites, and 49% of the way to the tetragonal phase."]}, "run_times": ["one phase's search with PET-MAD, and its r²SCAN+rVV10 relaxations in our DFT code, 2 runs (94 atoms): 700 to 958 s each on 4 vCPUs (AMD EPYC).", "one phase's search with PET-MAD, and its r²SCAN+rVV10 relaxations in our DFT code, 18 runs (94 atoms): 559 to 2,032 s each on 8 vCPUs (AMD EPYC).", "tighter r²SCAN+rVV10 relaxations of the phases in our DFT code, 15 runs (94 atoms): 81 to 266 s each on 8 vCPUs (Intel Xeon).", "r²SCAN+rVV10 single points in our DFT code, with a search for lower electronic states and Bader charges (94 atoms): 1,042 s on 16 vCPUs (AMD EPYC).", "the phases, bands and saddle relaxed again in r²SCAN, in our DFT code, with steps from PET-MAD (94 atoms): 11,437 s on 8 vCPUs (AMD EPYC).", "tighter r²SCAN relaxations of the phases in our DFT code (94 atoms): 695 s on 8 vCPUs (Intel Xeon).", "r²SCAN single points in our DFT code, with a search for lower electronic states (94 atoms): 354 s on 16 vCPUs (AMD EPYC).", "the phases, bands and saddle relaxed again in PBEsol, in our DFT code, with steps from PET-MAD (94 atoms): 3,368 s on 8 vCPUs (AMD EPYC).", "tighter PBEsol relaxations of the phases in our DFT code (94 atoms): 438 s on 8 vCPUs (Intel Xeon).", "PBEsol single points in our DFT code, with a search for lower electronic states (94 atoms): 121 s on 16 vCPUs (AMD EPYC).", "the phases, bands and saddle relaxed again in LDA, in our DFT code, with steps from PET-MAD (94 atoms): 5,213 s on 8 vCPUs (AMD EPYC).", "tighter LDA relaxations of the phases in our DFT code (94 atoms): 391 s on 8 vCPUs (Intel Xeon).", "LDA single points in our DFT code, with a search for lower electronic states (94 atoms): 98 s on 16 vCPUs (AMD EPYC).", "HSE06 single points in our DFT code, with a search for lower electronic states (94 atoms): 80 s on one H200.", "r²SCAN+rVV10 single points in our DFT code, with a search for lower electronic states, 2 runs (94 atoms): 160 to 163 s each on 16 vCPUs (AMD EPYC)."]}